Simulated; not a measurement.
{"molecule": "MoOI2", "what": "How diiodooxomolybdenum ionises, takes up an electron and breaks into ions, in the gas", "formula": "I2MoO", "about": "Each species is calculated as one molecule in vacuum, in its lowest form found. Molecules are chosen to fill series, and some have never been made.", "series": ["The ions of MOI2, in the gas", "The ions of Mo(O)X2, in the gas", "The ions of MoOₙI2, in the gas", "The ions of MoOIₙ, in the gas", "Ions by the loss of O from MOI2, in the gas", "Ions by the loss of O from Mo(O)X2, in the gas", "Ions by the loss of O from MoOIₙ, in the gas", "Ions by the loss of I from MOI2, in the gas", "Ions by the loss of X from Mo(O)X2, in the gas", "Ions by the loss of I from MoOₙI2, in the gas"], "method": {"program": "PySCF 2.15.1, with density fitting. Our own code converges most of its orbitals, by direct minimisation, moves the atoms, and does some of its sums in a faster order.", "structures": "Relaxed in ωB97X-D3(BJ) and def2-TZVP (def2-SVP on C and H past 12 atoms), with core potentials beyond Kr, and with diffuse s and p functions for an anion. Differences of its forces gave the harmonic vibrations. Hirshfeld's charges and spins rest on spherical, spin-restricted Hartree–Fock atoms in their ground configurations, with fractional fillings.", "search": "A neutral's shapes, conformers and spins were searched with the learned potential OrbMol-v2, and then with DFT. Each ion was relaxed in its likely spins, first in def2-SVP, from the neutral's structure, from forms that the potential proposed and, with up to 8 atoms, from stretched and bent ones. It's the lowest form that any start reached, even if its bonds changed. Other isomers weren't searched for, and may lie lower.", "energies": "Differences of single points on those structures, with all electrons and scalar relativity (X2C), in x2c-TZVPPall with diffuse s, p and d functions (on H, x2c-TZVPall with a diffuse s). Each electronic state is the lowest found in ωB97X-D3(BJ), and the other methods start from it. Open shells are unrestricted, and so is a singlet where that was found to lower it. The main method is ωB97M-V, whose VV10 term is added after convergence, and B2GP-PLYP is a double hybrid. Each species has the spin that is lowest in ωB97M-V, unless all three other functionals put another lower. PBE0, and r²SCAN more so, tend to spread a hole or an extra electron too widely, which makes such ions too stable. An anion counts only if it holds its electron, in ωB97M-V and at its own structure, since the energy of one that doesn't depends on the basis.", "CCSD(T)": "On BHandHLYP's determinant of the same state, in x2c-QZVPPall with diffuse s to f functions (on H, x2c-TZVPPall with diffuse s and p). The empty orbitals are cut to the natural ones with fillings over about 10⁻⁴, and MP2 adds the rest. The valence is correlated, with the outer core of groups 1 to 12 and the filled d shell of groups 13 and 14. It isn't extrapolated to a complete basis.", "shared_terms": "Every method's value includes the same spin–orbit shift, from two-component X2C with Boettger's screening, in a split-valence basis, with 30% exact and 70% non-collinear Slater exchange, whose spin part is scaled where a transition metal's spin would otherwise change. In tests that scaling itself lowered a state by up to 0.14 eV (2% of an ionisation energy), and which states had it isn't recorded. The shift can also miss much of a degenerate level's lowering, which matters most in small radicals of heavy metals. Adiabatic values and thresholds are for 0 K, with the same unscaled zero-point energies. Vertical ones have none. An affinity is positive where the anion lies below the neutral.", "neutrals_whose_search_was_refined_in_PBE0-D3(BJ)_in_dft": ["MoOI2", "MoI2"]}, "checks_against_measurements": ["On 24 measured vertical ionisation energies of transition metals' compounds (d⁰ and d¹⁰ halides and oxides, metallocenes and two carbonyls), ωB97M-V is off by a mean of 0.22 eV (2.3%), which passes the limit of 5% that was set beforehand, as do its trends. It had no case like this one, so this counts as unchecked.", "On 23 measured adiabatic ionisation energies of transition metals' compounds (small oxides, carbonyls, Cp compounds and three monofluorides), ωB97M-V is off by a mean of 0.22 eV (2.9%), which passes the limit of 5% that was set beforehand, as do its trends. It had no case like this one, so this counts as unchecked.", "On 36 measured adiabatic electron affinities of transition metals' compounds (mostly oxides and carbonyls, with only two halides), ωB97M-V is off by a mean of 0.20 eV (9.8%), which passes the limit of 12% that was set beforehand, as do its trends. It had no case like this one, so this counts as unchecked.", "On 14 measured vertical detachment energies (two thirds of them of metal halides' closed-shell anions), ωB97M-V is off by a mean of 0.13 eV (2.7%), but that is too few to judge. It gave no value for 1 more. Its mean signed error is -2.0%, and its largest is 0.22 eV. Its differences between related molecules are 17% off, and 5 of the 5 that are clearly not zero have the right sign. The other methods' mean errors are PBE0-D3(BJ) 11.1% on 14, r²SCAN-D4 15.0% on 14, B2GP-PLYP-D3(BJ) 5.4% on 14, CCSD(T) 1.2% on 14.", "On 16 measured thresholds of dissociative ionisation (of halomethanes, three hydrides and three carbonyls), ωB97M-V is off by a mean of 0.25 eV (2.1%), which passes the limit of 3% that was set beforehand, as do its trends. It had no case like this one, so this counts as unchecked.", "Vertical affinities and the other thresholds have no check of their own."], "check_of_the_search": "120 of these molecules, of up to 25 atoms, were drawn at random and calculated again from other starts, with twice the search. Of 63 main-group ones, 59 kept their ionisation energies and adiabatic affinity within 0.05 eV (about 0.5% of an ionisation energy), and in 1 a value changed by over 0.2 eV or only one search found the ion. Of 57 with a transition metal, 54 kept their ionisation energies and adiabatic affinity within 0.05 eV (about 0.5% of an ionisation energy), and in none a value changed by over 0.2 eV or only one search found the ion.", "check_in_a_second_code": "Psi4 1.11 repeated ωB97M-V's single points for 56 small molecules drawn at random, from its own first guess and with no search for the electronic state. Of 99 adiabatic ionisation energies and affinities, 88 agree within 0.02 eV (about 0.2% of an ionisation energy, or 1% of an affinity), and 9 differ by over 0.1 eV. In 8 of those Psi4's total energies are the higher, as they would be if it stopped in a higher state. The median difference is 0.3 meV. ", "doubts": ["ωB97X-D3(BJ)'s bonds from iodine to heavy atoms are often 1 to 2% shorter than PBE0-D3(BJ)'s, and probably too short and stiff. We estimate that this lowers every method's vertical affinity and detachment energy by about 0.05 eV for each iodine, and by up to 0.3 eV (10 to 17%) in SnI4.", "Some of these results are doubtful; see the notes after them."], "ionisation": {"vertical_ionisation_energy": {"eV": {"ωB97M-V": 8.95, "PBE0-D3(BJ)": 8.66, "r²SCAN-D4": 8.39, "B2GP-PLYP-D3(BJ)": 8.6, "CCSD(T)": 8.53}, "agreement": "They agree on its sign, and span 0.56 eV (6% of ωB97M-V's).", "of_which_eV": {"spin–orbit": -0.09}}, "adiabatic_ionisation_energy": {"eV": {"ωB97M-V": 8.85, "PBE0-D3(BJ)": 8.6, "r²SCAN-D4": 8.38, "B2GP-PLYP-D3(BJ)": 8.28, "CCSD(T)": 8.53}, "agreement": "They agree on its sign, and span 0.57 eV (6% of ωB97M-V's).", "of_which_eV": {"zero-point": 0.01, "spin–orbit": -0.05}}, "the_ion's_relaxation_from_the_neutral's_structure_in_ωB97M-V_eV": -0.16, "the_orbital_that_is_emptied_in_ωB97M-V": {"percent_on": {"I 5p": 56, "Mo 4d": 43}, "rms_radius_Å": 2.2, "without_that_electron_it_is_a": "doublet"}}, "attachment": {"vertical_electron_affinity": {"eV": {"ωB97M-V": 2.35, "PBE0-D3(BJ)": 2.07, "r²SCAN-D4": 1.96, "B2GP-PLYP-D3(BJ)": 2.11, "CCSD(T)": 2.21}, "agreement": "They agree on its sign, and span 0.39 eV (17% of ωB97M-V's).", "of_which_eV": {"spin–orbit": -0.01}}, "adiabatic_electron_affinity": {"eV": {"ωB97M-V": 2.49, "PBE0-D3(BJ)": 2.19, "r²SCAN-D4": 2.09, "B2GP-PLYP-D3(BJ)": 2.25, "CCSD(T)": 2.37}, "agreement": "They agree on its sign, and span 0.40 eV (16% of ωB97M-V's).", "of_which_eV": {"zero-point": 0.01, "spin–orbit": 0.0}}, "anion's_vertical_detachment_energy": {"eV": {"ωB97M-V": 2.5, "PBE0-D3(BJ)": 2.2, "r²SCAN-D4": 2.08, "B2GP-PLYP-D3(BJ)": 2.24, "CCSD(T)": 2.33}, "agreement": "They agree on its sign, and span 0.42 eV (17% of ωB97M-V's).", "of_which_eV": {"spin–orbit": -0.01}}, "the_ion's_relaxation_from_the_neutral's_structure_in_ωB97M-V_eV": -0.13, "the_extra_electron's_orbital_in_the_relaxed_anion_in_ωB97M-V": {"percent_on": {"Mo 4d": 79, "Mo 5s": 15}, "rms_radius_Å": 1.5, "without_that_electron_it_is_a": "triplet"}}, "breaking": {"a_threshold_is": "The least energy that an electron has to bring, for two parts at rest in their lowest forms. An ion can appear later than that, since no barrier or rate of breaking is calculated, and attachment happens only at the molecule's resonances, which aren't calculated either. A negative threshold means that the step gives out energy. To break a bond into neutrals or an ion pair, an electron usually has to excite the molecule first, which can take several eV more than the energy given. Only the breaks that are listed were calculated, and another, such as one within a ligand or the loss of H2 or HX, may need less.", "breaks": [{"parts": [{"species": "MoI2", "name": "molybdenum diiodide", "spins": {"MoI2": "quintet", "MoI2⁺": "quartet", "MoI2⁻": "sextet"}, "in_ωB97M-V_eV": {"adiabatic ionisation energy": 8.31, "adiabatic electron affinity": 2.91}}, {"species": "O", "name": "oxygen atom", "spins": {"O": "triplet", "O⁺": "quartet", "O⁻": "doublet"}, "in_ωB97M-V_eV": {"adiabatic ionisation energy": 13.79, "adiabatic electron affinity": 1.47}}], "thresholds": [{"bond dissociation energy at 0 K": "MoOI2 → MoI2 + O", "eV": {"ωB97M-V": 6.44, "PBE0-D3(BJ)": 6.36, "r²SCAN-D4": 6.7, "B2GP-PLYP-D3(BJ)": 6.86, "CCSD(T)": 6.73}, "agreement": "They agree on its sign, and span 0.50 eV (8% of ωB97M-V's).", "of_which_eV": {"zero-point": -0.09, "spin–orbit": 0.0}}, {"dissociative ionisation": "e⁻ + MoOI2 → MoI2⁺ + O + 2 e⁻", "eV": {"ωB97M-V": 14.75, "PBE0-D3(BJ)": 14.48, "r²SCAN-D4": 14.69, "B2GP-PLYP-D3(BJ)": 14.81, "CCSD(T)": 14.79}, "agreement": "They agree on its sign, and span 0.33 eV (2% of ωB97M-V's).", "of_which_eV": {"zero-point": -0.08, "spin–orbit": -0.08}, "dissociation_energy_of_MoOI2⁺_into_these_in_ωB97M-V_eV": 5.9}, {"dissociative ionisation": "e⁻ + MoOI2 → MoI2 + O⁺ + 2 e⁻", "eV": {"ωB97M-V": 20.23, "PBE0-D3(BJ)": 20.19, "r²SCAN-D4": 20.38, "B2GP-PLYP-D3(BJ)": 20.51, "CCSD(T)": 20.23}, "agreement": "They agree on its sign, and span 0.32 eV (2% of ωB97M-V's).", "of_which_eV": {"zero-point": -0.09, "spin–orbit": 0.0}, "dissociation_energy_of_MoOI2⁺_into_these_in_ωB97M-V_eV": 11.38}, {"dissociative attachment": "e⁻ + MoOI2 → MoI2⁻ + O", "eV": {"ωB97M-V": 3.53, "PBE0-D3(BJ)": 3.51, "r²SCAN-D4": 3.9, "B2GP-PLYP-D3(BJ)": 4.06, "CCSD(T)": 3.8}, "agreement": "They agree on its sign, and span 0.55 eV (16% of ωB97M-V's).", "of_which_eV": {"zero-point": -0.09, "spin–orbit": 0.03}, "dissociation_energy_of_MoOI2⁻_into_these_in_ωB97M-V_eV": 6.02}, {"dissociative attachment": "e⁻ + MoOI2 → MoI2 + O⁻", "eV": {"ωB97M-V": 4.97, "PBE0-D3(BJ)": 4.99, "r²SCAN-D4": 5.21, "B2GP-PLYP-D3(BJ)": 5.49, "CCSD(T)": 5.33}, "agreement": "They agree on its sign, and span 0.52 eV (10% of ωB97M-V's).", "of_which_eV": {"zero-point": -0.09, "spin–orbit": 0.0}, "dissociation_energy_of_MoOI2⁻_into_these_in_ωB97M-V_eV": 7.46}, {"ion pair": "e⁻ + MoOI2 → MoI2⁺ + O⁻ + e⁻", "eV": {"ωB97M-V": 13.28, "PBE0-D3(BJ)": 13.11, "r²SCAN-D4": 13.2, "B2GP-PLYP-D3(BJ)": 13.43, "CCSD(T)": 13.39}, "agreement": "They agree on its sign, and span 0.32 eV (2% of ωB97M-V's).", "of_which_eV": {"zero-point": -0.08, "spin–orbit": -0.08}}]}, {"parts": [{"species": "MoOI", "name": "iodooxomolybdenum", "spins": {"MoOI": "quartet"}, "notes": ["Its ions weren't calculated here."]}, {"species": "I", "name": "iodine atom", "spins": {"I": "doublet", "I⁺": "triplet", "I⁻": "singlet"}, "in_ωB97M-V_eV": {"adiabatic ionisation energy": 10.32, "adiabatic electron affinity": 2.92}}], "thresholds": [{"bond dissociation energy at 0 K": "MoOI2 → MoOI + I", "eV": {"ωB97M-V": 3.02, "PBE0-D3(BJ)": 3.15, "r²SCAN-D4": 3.17, "B2GP-PLYP-D3(BJ)": 3.3, "CCSD(T)": 3.09}, "agreement": "They agree on its sign, and span 0.28 eV (9% of ωB97M-V's).", "of_which_eV": {"zero-point": -0.03, "spin–orbit": -0.28}}, {"dissociative ionisation": "e⁻ + MoOI2 → MoOI + I⁺ + 2 e⁻", "eV": {"ωB97M-V": 13.34, "PBE0-D3(BJ)": 13.51, "r²SCAN-D4": 13.55, "B2GP-PLYP-D3(BJ)": 13.57, "CCSD(T)": 13.34}, "agreement": "They agree on its sign, and span 0.23 eV (2% of ωB97M-V's).", "of_which_eV": {"zero-point": -0.03, "spin–orbit": -0.49}, "dissociation_energy_of_MoOI2⁺_into_these_in_ωB97M-V_eV": 4.5}, {"dissociative attachment": "e⁻ + MoOI2 → MoOI + I⁻", "eV": {"ωB97M-V": 0.1, "PBE0-D3(BJ)": 0.18, "r²SCAN-D4": 0.16, "B2GP-PLYP-D3(BJ)": 0.39, "CCSD(T)": 0.15}, "agreement": "They agree on its sign, and span 0.29 eV (290% of ωB97M-V's).", "of_which_eV": {"zero-point": -0.03, "spin–orbit": 0.03}, "dissociation_energy_of_MoOI2⁻_into_these_in_ωB97M-V_eV": 2.59}]}], "notes": ["Some or all of the channels that give an ion of MoOI are missing here, and they may need much less than those given."]}, "structures": [{"species": "MoOI2", "spin": "triplet", "⟨S²⟩_in_ωB97M-V": 2.02, "spins_relaxed": ["singlet", "triplet"], "electronic_energies_of_other_low_spins_over_this_one_eV": {"singlet": {"ωB97M-V": 0.29, "PBE0-D3(BJ)": 0.29, "r²SCAN-D4": 0.18, "B2GP-PLYP-D3(BJ)": 0.26, "note": "This is a mixture of spins (⟨S²⟩ is 0.92 in ωB97M-V), so the pure singlet's gap may differ much. It's probably about twice as large."}}, "in_ωB97X-D3(BJ)": {"parts": [{"part": "Mo", "count": 1, "Hirshfeld_charge_e": 0.6, "Hirshfeld_spin": 1.84}, {"part": "O", "count": 1, "distances_Å": {"Mo–O": 1.636}, "Hirshfeld_charge_e": -0.28, "Hirshfeld_spin": -0.06}, {"part": "I", "count": 2, "distances_Å": {"Mo–I": 2.585}, "Hirshfeld_charge_e": -0.16, "Hirshfeld_spin": 0.11}], "angles_degrees": {"I–Mo–I": [122], "I–Mo–O": [119]}, "zero_point_energy_eV": 0.121, "harmonic_wavenumbers_cm⁻¹": "54 90 168 216 315 1111", "atoms_Å": "Mo 0.000 0.000 0.000; O 0.527 -0.954 -1.219; I 0.284 2.562 -0.192; I -1.097 -1.087 2.073"}}, {"species": "MoOI2⁺", "spin": "doublet", "⟨S²⟩_in_ωB97M-V": 0.76, "spins_relaxed": ["doublet", "quartet"], "starts_relaxed": {"by the learned potential": 24, "by DFT": 9}, "in_ωB97X-D3(BJ)": {"parts": [{"part": "Mo", "count": 1, "Hirshfeld_charge_e": 0.81, "Hirshfeld_spin": 0.9}, {"part": "O", "count": 1, "distances_Å": {"Mo–O": 1.62}, "Hirshfeld_charge_e": -0.18, "Hirshfeld_spin": -0.03}, {"part": "I", "count": 2, "distances_Å": {"Mo–I": 2.486}, "Hirshfeld_charge_e": 0.18, "Hirshfeld_spin": 0.06}], "angles_degrees": {"I–Mo–I": [112], "I–Mo–O": [111]}, "zero_point_energy_eV": 0.134, "harmonic_wavenumbers_cm⁻¹": "54 139 209 269 350 1148", "atoms_Å": "Mo 0.000 0.000 0.000; O 1.159 -0.844 -0.753; I 0.572 2.418 0.064; I -0.423 -0.911 2.274"}}, {"species": "MoOI2⁻", "spin": "doublet", "⟨S²⟩_in_ωB97M-V": 0.76, "spins_relaxed": ["doublet", "quartet"], "electronic_energies_of_other_low_spins_over_this_one_eV": {"quartet": {"ωB97M-V": 0.24, "PBE0-D3(BJ)": 0.05, "r²SCAN-D4": 0.01, "B2GP-PLYP-D3(BJ)": 0.28}}, "starts_relaxed": {"by the learned potential": 40, "by DFT": 16}, "in_ωB97X-D3(BJ)": {"parts": [{"part": "Mo", "count": 1, "Hirshfeld_charge_e": 0.18, "Hirshfeld_spin": 0.92}, {"part": "O", "count": 1, "distances_Å": {"Mo–O": 1.65}, "Hirshfeld_charge_e": -0.39, "Hirshfeld_spin": -0.03}, {"part": "I", "count": 2, "distances_Å": {"Mo–I": 2.657}, "Hirshfeld_charge_e": -0.39, "Hirshfeld_spin": 0.06}], "angles_degrees": {"I–Mo–I": [125], "I–Mo–O": [117]}, "zero_point_energy_eV": 0.114, "harmonic_wavenumbers_cm⁻¹": "50 106 156 175 277 1076", "atoms_Å": "Mo 0.000 0.000 0.000; O 0.278 -0.914 -1.345; I 0.482 2.607 -0.176; I -0.896 -1.257 2.161"}}], "notes_on_the_results": {"doubts": ["ωB97M-V is 0.42 eV from CCSD(T) for the vertical ionisation energy (and over 0.35 eV for 1 threshold), so the main value is unsure.", "CCSD(T) is unsure, since its triples move it by 0.90 eV for e⁻ + MoOI2 → MoI2⁻ + O (and over 0.6 eV for 3 more thresholds).", "The spin–orbit shift, which is only rough for a transition metal's ions, is 0.49 eV for e⁻ + MoOI2 → MoOI + I⁺ + 2 e⁻.", "In the reference determinant of CCSD(T), MoOI2⁺ at the neutral's structure is a mixture of spins (⟨S²⟩ is 0.99, against 0.75 for a pure doublet), which makes CCSD(T) and B2GP-PLYP-D3(BJ) less sure."]}, "run_times": ["ωB97X-D3(BJ) relaxations of a neutral species, with its vibrations, and its single points in four functionals and with spin–orbit coupling, and its ions at that structure, its Hartree–Fock orbitals and its dipole in small fields, in PySCF (4 atoms): 1,107 s on 8 vCPUs (Intel Xeon).", "CCSD(T) in a quadruple-zeta basis, in PySCF, 6 runs (4 atoms): 420 to 782 s each on 16 vCPUs (AMD EPYC, Intel Xeon).", "search over the ions' shapes, conformers and spins, with the learned potential OrbMol-v2, 2 runs (3 to 4 atoms): 20 to 25 s each on 4 vCPUs (Intel Xeon).", "ωB97X-D3(BJ) relaxations of a cation, with its vibrations, and its single points in four functionals and with spin–orbit coupling, in PySCF (4 atoms): 557 s on 8 vCPUs (Intel Xeon).", "ωB97X-D3(BJ) relaxations of an anion, with its vibrations, and its single points in four functionals and with spin–orbit coupling, in PySCF (4 atoms): 1,171 s on 8 vCPUs (AMD EPYC).", "ωB97X-D3(BJ) relaxations of a neutral species, with its vibrations, and its single points in four functionals and with spin–orbit coupling, and its ions at that structure, its Hartree–Fock orbitals and its dipole in small fields, in PySCF, 3 runs (1 to 3 atoms): 36 to 843 s each on 4 vCPUs (AMD EPYC).", "CCSD(T) in a quadruple-zeta basis, in PySCF, 7 runs (3 atoms): 223 to 554 s each on 8 vCPUs (AMD EPYC, Intel Xeon).", "ωB97X-D3(BJ) relaxations of a cation, with its vibrations, and its single points in four functionals and with spin–orbit coupling, in PySCF, 3 runs (1 to 3 atoms): 7 to 900 s each on 4 vCPUs (AMD EPYC, Intel Xeon).", "ωB97X-D3(BJ) relaxations of an anion, with its vibrations, and its single points in four functionals and with spin–orbit coupling, in PySCF, 3 runs (1 to 3 atoms): 10 to 747 s each on 4 vCPUs (AMD EPYC, Intel Xeon).", "CCSD(T) in a quadruple-zeta basis, in PySCF, 6 runs (1 atoms): 5 to 45 s each on 4 vCPUs (AMD EPYC).", "search over shapes, conformers and spins, with the learned potential OrbMol-v2 (3 atoms): 15 s on 4 vCPUs (AMD EPYC).", "ωB97X-D3(BJ) relaxations of a neutral species, with its vibrations, and its single points in four functionals and with spin–orbit coupling, in PySCF (3 atoms): 498 s on 4 vCPUs (AMD EPYC)."]}